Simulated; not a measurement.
{"formula": "Cu2CoF6", "space_group": "Cc", "property": "effective masses", "method": {"name": "r²SCAN+U without spin–orbit coupling or phonons, as the bare bands' conductivity masses, averaged over each edge's carriers at 300 K", "program": "The DFT code and BoltzTraP2 26.3.1"}, "notes": ["A carrier's mass is the harmonic mean over directions.", "The distance to the next band is the least at one k-point, among the states within 0.1 eV of the edge.", "The moments are held in their order, which a real crystal may have lost at 300 K. Another order, even of nearly the same energy, can halve or double a heavy mass.", "Values are capped at 50 mₑ. A heavier mass is only rough, and the interpolation's noise can make it far too light.", "These masses can depend strongly on the U, and with the same U two codes differed by a quarter in one of our tests. Real carriers in such a crystal may hop as small polarons, which are left out.", "Coordinates of k are in the reciprocal axes of the conventional cell.", "The remaining notes are on the crystal's structure and ground state.", "r²SCAN+U can choose the wrong magnetic order, or give one to a crystal that really has none.", "With a U, an order of the d orbitals can distort a crystal far more than it really does."], "caution": "Some of these results are doubtful; see the notes after them.", "values": {"electron_mass_mₑ": 6.0, "electron_masses_by_direction_mₑ": {"at 11° from the normal to the bc plane": 3.9, "along b": 5.4, "at 11° from c": 17}, "electron_density_of_states_mass_mₑ": 5.4, "effective_density_of_conduction_states_at_300_K_per_cm3": 3.1e+20, "conduction_bottom_at": "zone-boundary point k = (0, 1, 0)", "distance_to_the_next_conduction_band_of_its_spin_eV": 0.08, "hole_mass_mₑ": "over 50", "hole_masses_by_direction_mₑ": {"at 8° from c": 43, "along b": "over 50", "at 8° from the normal to the bc plane": "over 50"}, "hole_density_of_states_mass_mₑ": 26, "effective_density_of_valence_states_at_300_K_per_cm3": 3.3e+21, "valence_top_at": "Γ", "distance_to_the_next_valence_band_of_its_spin_eV": 0.05}, "structure": {"cell": {"a": 8.844, "b": 10.19, "c": 5.039, "beta": 110.95}, "sites": [["Cu", "4a", 0, 0.0965, 0], ["Cu", "4a", 0.2231, 0.403, 0.7698], ["Co", "4a", 0.361, 0.0962, 0.6315], ["F", "4a", 0.0007, 0.2759, 0.0346], ["F", "4a", 0.0005, 0.4415, 0.5499], ["F", "4a", 0.2226, 0.0568, 0.2189], ["F", "4a", 0.2238, 0.2234, 0.7384], ["F", "4a", 0.2652, 0.4113, 0.3125], ["F", "4a", 0.4581, 0.4112, 0.9563]], "relaxed_in": "r²SCAN+U (U = 2.3 eV on Co)", "starting_structure": "a calculated one from the Alexandria database"}, "ground_state": {"method": "r²SCAN+U", "program": "dft", "energy_above_hull_meV_per_atom": 85, "magnetic_order": "antiferromagnetic"}, "notes_on_the_results": {"notes": ["Holes, whose edge lies at Γ: 42.6 mₑ at 8° from c, 100 along b and 140 at 8° from the normal to the bc plane, with a harmonic mean of 75. Their density-of-states mass, with all bands and valleys, is 25.8 mₑ. At the edge's own wavevector, the next band of its spin lies 0.19 eV lower. Among the states within 0.1 eV of the edge, that vertical distance falls to about 0.05 eV.", "HSE06 puts the valence top at zone-boundary point k = (0, 1, 0), so the holes' masses may differ from these.", "The gap of these bands, 1.45 eV, is well under HSE06's, 3.18, but HSE06 can overstate the gaps of such compounds, so either may be the nearer.", "The remaining notes are on the crystal's structure and ground state.", "The crystal's structure is within 0.1 Å of space group C2/c.", "The crystal's relaxation began in space group C2/c with 18 atoms in the primitive cell, and didn't keep that symmetry.", "The crystal has moments on Cu, which has no U, and in our tests on such compounds the gap in r²SCAN+U was typically a third of HSE06's."], "on_the_method": {"known_error": "We have no test on magnets or on bands as narrow as its electrons' and holes', whose masses depend strongly on the functional and the U, and whose real carriers often hop as small polarons."}}, "run_times": {"this_property": ["r²SCAN+U single point with band energies, 4 runs (18 atoms, 200 k-points, spin-polarised): from 58 s (bands at 114 k-points) to 2.1 min (bands at 320 k-points) on 16 vCPUs (AMD EPYC), summing to 6.8 min.", "BoltzTraP2, band interpolation and Boltzmann transport (18 atoms, 12 bands, 388 irreducible k-points): 5 s on 4 vCPUs (AMD EPYC).", "Together these used 1.8 vCPU-hours."]}}